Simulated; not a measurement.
{"formula": "Mg2PdGa2", "space_group": "C2/m", "property": "plasma frequency and Fermi velocity", "method": {"name": "r²SCAN", "program": "The DFT code and BoltzTraP2 26.3.1", "known_error": "In our tests on 28 metals, its plasma frequencies missed the measured ones by 13% in the median and were mostly too high, most of all in the magnets Fe and FeSn, at 1.7 and 2.6 times the measured."}, "notes": ["BoltzTraP2 interpolated the bands from 2482 irreducible k-points. The sums over the Fermi surface are at 300 K, without spin–orbit coupling. The plasma frequency is Drude's, unscreened. All electrons are taken to have one mean free path λ, which isn't calculated. Correlations that make electrons heavier are left out."], "structure": {"cell": {"a": 9.757, "b": 4.139, "c": 9.953, "beta": 114.69}, "sites": [["Mg", "4i", -0.0003, 0, 0.3256], ["Mg", "4i", 0.1857, 0, 0.1142], ["Pd", "4i", 0.2868, 0, 0.6689], ["Ga", "4i", 0.3533, 0, 0.4431], ["Ga", "4i", 0.465, 0, 0.1077]], "relaxed_in": "r²SCAN", "starting_structure": "a calculated one from the Alexandria database"}, "values": {"plasma_frequency_eV": 5.97, "rms_fermi_velocity_1e5_m_per_s": 9.11, "resistivity_times_mean_free_path_1e-16_ohm_m2": 13.2, "lowest_plasma_frequency_eV": 4.82, "highest_plasma_frequency_eV": 6.74, "resistivity_times_mean_free_path_along_best_axis_1e-16_ohm_m2": 10.5, "resistivity_times_mean_free_path_along_worst_axis_1e-16_ohm_m2": 18.9}, "ground_state": {"method": "r²SCAN", "program": "dft", "energy_above_hull_meV_per_atom": 28, "magnetic_order": "none"}, "notes_on_the_results": {"notes": ["The plasma frequency is 6.74 eV along b, 6.19 along c and 4.82 normal to the bc plane, with a root mean square of 5.97. On their own k-mesh, these sums have 0.30 states per eV and atom at the Fermi level.", "The resistivity times λ is 10.5 × 10⁻¹⁶ Ω m² along b, 12.7 along c and 18.9 normal to the bc plane, with a harmonic mean of 13.2."]}, "run_times": {"this_property": ["r²SCAN single point with band energies, 8 runs (10 atoms, 240 k-points): from 12 s (bands at 134 k-points) to 29 s (bands at 1,241 k-points) on 16 vCPUs (AMD EPYC), summing to 2.7 min.", "BoltzTraP2, band interpolation and Boltzmann transport, 4 runs (10 atoms): from 10 s (6 bands, 134 irreducible k-points) to 38 s (7 bands, 2,482 irreducible k-points) on 4 vCPUs (AMD EPYC), summing to 74 s.", "Together these used 48 vCPU-minutes."]}}